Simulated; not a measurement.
{"formula": "Ag3In2Sn", "space_group": "Cmcm", "property": "optical response and colour of a metal", "method": {"name": "r²SCAN", "program": "dft", "known_error": "In our tests on 21 metals, its reflectance near 633 nm missed the measured one by 4 percentage points in the median, but by 19 to 28 in copper, TiN and AuAl₂, and in an earlier test by 38 in VN."}, "notes": ["The spectrum is that of independent particles, without local fields or spin–orbit coupling. The free electrons' damping isn't calculated, but taken as 0.1 eV. The transitions between bands are smeared by 0.1 eV, and their lifetimes, which would smooth peaks and dips, are left out.", "A reflectance is a flat surface's at normal incidence, and the colour is that of its mirror reflection in daylight. They and ε are means over polarisations. The film is free-standing and has that mean ε, and the sunlight is AM1.5G. The sphere is far smaller than the wavelength, and a value for a range is a mean over photon energy.", "r²SCAN puts the filled d bands of Ag too high, so any transitions from them begin too low, in a true metal by some tenths of an eV.", "The lowest plasmon is taken as the first energy at which ε₁ rises through zero with an ε₂ under 2, or under 5 if that zero is sharp. The strongest peak of energy loss can lie far higher. Over 8 eV ε₁ often grazes zero, so the plasmon can be many eV wide, and another zero could have counted. Its energy hasn't been tested against measurement.", "The remaining notes are on the crystal's structure and ground state.", "r²SCAN puts grey tin, the reference for Sn, about 0.1 eV per atom too far below white tin, the metal (against the real difference in Mehl et al., arXiv:2010.07168). So a metal's formation energy can be about 0.1 eV too high for each Sn atom, as our fit to measured intermetallics also finds, with a wide scatter. That changes its energy above the hull only where elemental Sn is a competing phase."], "structure": {"cell": {"a": 10.792, "b": 8.643, "c": 5.646}, "sites": [["Ag", "4a", 0, 0, 0], ["Ag", "8e", 0.3303, 0, 0], ["In", "8g", 0.1658, 0.2121, 0.25], ["Sn", "4c", 0, 0.7083, 0.25]], "relaxed_in": "r²SCAN", "starting_structure": "a calculated one from the Alexandria database"}, "values": {"unscreened_plasma_energy_of_free_electrons_eV": 6.55, "least_unscreened_plasma_energy_over_polarisations_eV": 6.16, "polarisation_of_plasmon_and_onset": "none, as they are those of the mean ε", "lowest_plasmon_eV": 10.59, "interband_onset_eV": null, "reflectance_percent": {"450 nm": 75, "550 nm": 74, "633 nm": 77, "650 nm": 78}, "permittivity_at_633_nm": {"ε1": -22, "ε2": 20}, "interband_ε2": {"0.5 eV": 64, "0.75 eV": 49, "1 eV": 42, "1.25 eV": 39, "1.5 eV": 35, "2 eV": 19, "3 eV": 8.1, "5 eV": 3.0}, "plasmonic_quality_−ε1/ε2_at_633_nm": 1.1, "colour_CIELAB": {"L*": 89, "a*": 2, "b*": 0, "C*": 2}, "sunlight_absorbed_by_an_opaque_piece_percent": 22, "daylight_through_a_10_nm_film_percent": 20, "width_of_hyperbolic_range_eV": 0.0, "absorption_of_a_small_sphere_in_water_um2_per_um3": {"400 to 700 nm": 11, "700 to 1350 nm": 2.7}, "mean_interband_ε2_from_800_to_2500_nm": 44}, "ground_state": {"method": "r²SCAN", "program": "dft", "energy_above_hull_meV_per_atom": 69, "magnetic_order": "none"}, "notes_on_the_results": {"notes": ["The free electrons' plasma energy is 6.55 eV (6.8 along a, 6.2 along b and 6.7 along c). With the transitions between bands, the lowest plasmon lies at 10.59 eV, where the mean ε₁ rises through zero and ε₂, with the free electrons' part, is 1.1.", "The mean ε₂ of the transitions between bands is already over 1 at 0.3 eV, the lowest energy that is looked at, so no onset is given. A clear window, in which it stays under 1 just above the plasmon, is looked for only where the plasmon lies under 5 eV.", "At 633 nm, depending on the polarisation, it reflects 79% along a, 78% along b and 76% along c, a contrast of 3 points.", "The absorption of a small sphere of it in water has no strong, clear peak between 0.5 and 5 eV, but rises to 178 μm² per μm³ by 5 eV. The sphere's plasmon needs ε₁ near −3.5 and a small ε₂."]}, "run_times": {"this_property": ["r²SCAN single point with independent-particle optics (12 atoms, 240 k-points, 120-point k-mesh for the optics, 175 bands, k·p interpolation between the k-points): 3.2 min on 4 vCPUs (Intel Xeon)."]}}